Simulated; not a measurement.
{"formula": "CsCeCdSe3", "space_group": "Cmcm", "property": "a lanthanide's 4f levels, the gap with them, and whether a valence holds", "method": {"name": "r²SCAN+U on the 4f shell, starting from the crystal as relaxed in r²SCAN+rVV10", "program": "our DFT code", "settings": {"U": 5, "valence": 3}, "run_in": "r²SCAN+U, with Ce³⁺ and U = 5 eV", "in_general": "The crystal is recalculated, unmoved, with U on the 4f electrons, their spins usually parallel, without spin–orbit coupling or multiplets. Gaps are mostly too narrow: at U = 5 eV, EuO gets 0.3 eV in its measured cell, against 0.9 measured (Steeneken, arXiv:1203.6771), and less if relaxed without U. Trivalent ions' 4f levels lie 1.5 to 2.5 eV too low against anions' states, which widens Ce³⁺'s gaps. Our DFT code or VASP gives the states and their weights on the 4f shell, and our own scripts steer the shell to its valence and read the levels from those weights.", "caveats": ["Against an anion's states this method often puts a trivalent ion's 4f levels 1.5 to 2.5 eV too low, as measured gaps show. So the filled one may really lie above them.", "The U of 5 eV was chosen here among published values, partly by the measured gaps of the lanthanides' sesquioxides, which may have included this crystal."]}, "notes": ["Which orbitals are filled was chosen by a search in PBEsol+U, which doesn't prove that no filling is lower."], "structure": {"cell": {"a": 4.396, "b": 15.705, "c": 11.422}, "sites": [["Cs", "4c", 0, 0.2573, 0.25], ["Ce", "4a", 0, 0, 0], ["Cd", "4c", 0, 0.5404, 0.25], ["Se", "4c", 0, 0.9396, 0.25], ["Se", "8f", 0, 0.3761, 0.5527]], "relaxed_in": "r²SCAN+rVV10", "starting_structure": "a measured one from the Crystallography Open Database"}, "values": {"band_gap_with_the_4f_electrons_by_r²SCAN+U_in_eV": 2.58, "position_of_the_highest_filled_4f_level_by_r²SCAN+U_in_eV": -1.9, "position_of_the_lowest_empty_4f_level_by_r²SCAN+U_in_eV": 3.9, "whether_the_4f_shell_keeps_its_valence_in_r²SCAN+U": true}, "notes_on_the_results": {"notes": ["4f levels: our DFT code calculated the crystal again in r²SCAN+U, with U − J = 5 eV on Ce's 4f electrons, which are in the valence, without spin–orbit coupling and without moving an atom. It started Ce as Ce³⁺, 4f¹, with all 4f spins parallel.", "The shell keeps that count. Its empty orbitals take 0.12 electrons more, by mixing with the neighbours' states.", "The highest filled 4f level is centred 1.9 eV below the top of the filled states that are less than half 4f, and the lowest empty one 3.9 eV above that top. Against an anion's states this method often puts a trivalent ion's 4f levels 1.5 to 2.5 eV too low, as measured gaps show. So the filled one may really lie above them.", "Band gap with the 4f electrons: 2.58 eV, from states that are 3% 4f to states that are 0% 4f.", "The spin moment on Ce is 1.00 μB, and the net spin moment 1.00 μB per formula unit. By Hund's rules the free ion has an orbital moment too, which is left out here, and which opposes the spin, for J = 5/2 and gJ = 2.14 μB."]}, "run_times": {"this_calculation": ["Our DFT code, r²SCAN+U ground state and band edges, after a search of 4f occupations in PBEsol+U (12 atoms, 20 k-points, spin-polarised): 45 s on 16 vCPUs (AMD EPYC)."]}}